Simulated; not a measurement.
{"formula": "MgO", "space_group": "Fm-3m", "property": "point defect", "of": {"defect": "Hf on Mg's site"}, "method": {"name": "DD-RSH-CAM supercell at one k-point, with the atoms relaxed from where r²SCAN left them after a search in PBEsol, and corrected for its size, with r²SCAN's changes of energy in a larger supercell of 160 atoms", "program": "VASP 6.6.1, with our DFT code for the band gap and the permittivities, and pydefect 0.10.1 for the correction", "known_error": "Only four levels of V to Ni in semiconductors were checked, which were 0.5 eV from measured ones on average and up to 1.2; those tests had no larger supercell, no relaxation in the hybrid and no 4d or 5d guest. This method failed a later check on impurities of many sorts, though it would have passed without the cases in Ge. It missed 6 of 24 measured levels, and we allowed at most a fifth. With each missed one put at a band edge, it was off by 19% of the gap on average, and a guess of mid-gap by 28%. That leaves out 82 more, which it hadn't settled or hadn't been run for. Of the 17 in hosts other than Ge it missed 3, and was off by 14%, against that guess's 25%."}, "notes": ["VASP then relaxed the perfect cell and five of the defect's structures in DD-RSH-CAM, on the same lattice. The perfect cell's atoms hardly moved. The valence-band top is the perfect cell's highest level, moved by r²SCAN's step from its k-point to the true top, and the gap of 8.6 eV is DD-RSH-CAM's by our DFT code. DD-RSH-CAM's share of exact exchange falls from 100% at short range to 33% at long range, which is the inverse of the crystal's electronic permittivity, and is half way between at 0.3 Å.", "Where Hf has a partly filled d or f shell, its levels are less sure, since its starting structures and spins come from semilocal functionals, and a hybrid too can misplace such a shell.", "Each charge's spin was chosen at a k-point that splits degenerate levels, and in PBEsol unless another came close there, so a higher one may be the true one. Only the nearest neighbours are listed, so longer bonds may be left out.", "In our tests on nine oxides of Zn, Cd or main-group metals, DD-RSH-CAM's gap was always wider than the measured one, by 0.7 eV on average. So this gap may be too wide, and levels may lie nearer one edge or both than is given.", "Spin–orbit coupling is left out, though it is strong in the 5d shell of Hf, so any level or spin that involves that shell is less sure.", "The remaining notes are on the crystal's structure and ground state.", "The gap in r²SCAN is typically 20 to 30% too narrow, by our tests."], "caution": "The crystal's structure or ground state is in some doubt; see the notes after the results.", "values": {"host_band_gap_eV": 8.57, "stable_charges": [2, 1, 0], "transition_levels": [{"charges": "+2/+1", "above_valence_band_eV": 6.92, "below_conduction_band_eV": 1.65}, {"charges": "+1/0", "above_valence_band_eV": 7.82, "below_conduction_band_eV": 0.75}], "capture_of_a_carrier": {"charge_before": 1, "captures": "hole", "zero_phonon_line_eV": 6.92, "relaxation_energy_eV": 1.39, "mean_phonon_energy_meV": 82, "huang_rhys_factor": 16.9, "classical_barrier_to_nonradiative_capture_eV": 5.49, "emission_peak_if_radiative_eV": 5.53, "emission_width_at_300_K_eV": 0.83}}, "structure": {"cell": {"a": 4.204}, "sites": [["Mg", "4a", 0, 0, 0], ["O", "4b", 0.5, 0.5, 0.5]], "relaxed_in": "r²SCAN", "starting_structure": "a measured one from the Crystallography Open Database"}, "ground_state": {"method": "r²SCAN", "program": "our DFT code", "energy_above_hull_meV_per_atom": 0, "magnetic_order": "none"}, "notes_on_the_results": {"notes": ["Charges from +2 to −2 were calculated, in a supercell of 78 atoms whose images lie 9.9 Å apart. There, at one mean-value k-point, away from Γ, VASP relaxed 18 defect structures with PBEsol, and then, with r²SCAN, the best at each charge that the defect held. A relaxation stops, often at its first step in the second functional, once it is predicted to gain under 4 meV more in the first or 8 meV in the second, and that gain is counted. One that runs out of steps may have up to 50 meV left. The size correction (after Kumagai and Oba) uses a static permittivity of 9.8.", "With r²SCAN, VASP also relaxed the states that are stable or nearly so in a larger supercell, of 160 atoms whose images lie 12.6 Å apart, and corrected them likewise. That changed their energies by −0.08 eV at +2, −0.04 eV at +1 and −0.01 eV at 0. DD-RSH-CAM wasn't run in that cell, and its energies at those charges are given the same changes.", "As the Fermi level rises through the gap, the defect's charge goes from +2 to +1, then 0. (+2/+1) lies 6.92 eV above the valence-band top and 1.65 eV below the conduction-band bottom. (+1/0) lies 7.82 eV above the valence-band top and 0.75 eV below the conduction-band bottom. No negative state was found to be stable in the gap.", "Counting from the valence-band top, the study from r²SCAN's energies, in HSE06's gap of 6.5 eV, has (+2/+1) at 5.66 eV; (+1/0) at 6.39 eV. That puts (+2/+1) 0.88 eV and (+1/0) 0.15 eV below HSE06's conduction-band bottom.", "At a charge of +2, it has 6 O at 2.06 Å, where Mg had 6 O at 2.10 Å. At a charge of +1, with one unpaired electron and 86% of the atoms' spin on one Hf, it has 6 O at 2.08 to 2.17 Å, where Mg had 6 O at 2.10 Å. At a charge of 0, with two unpaired electrons and 88% of the atoms' spin on one Hf, it has 6 O at 2.19 to 2.24 Å, where Mg had 6 O at 2.10 Å.", "The defect's own relaxation in DD-RSH-CAM gained 0.02 eV at +2, 0.01 eV at +1, 0.01 eV at 0 and 0.09 eV at −2.", "At a charge of +1 the defect can capture a hole from the valence-band top, which frees 6.92 eV. The atoms then move, by 1.1 amu^½ Å in mass-weighted distance, and give 1.39 eV to phonons, so the emission peaks at 5.53 eV. Of that relaxation, 0.52 eV is the correction for the cell's size, mostly for the ions' polarisation beyond it. The motion and its forces are only those within the cell. By the forces that set off that motion, the phonons' mean energy is 82 meV, and so the Huang–Rhys factor is 17. That makes the band 0.80 eV wide at half its height in the cold, and 0.83 eV at 300 K. The two states' parabolas cross 5.5 eV up, which is the classical barrier to capture without light. Any error in DD-RSH-CAM's gap passes into these energies. Stiff modes rule the phonons' mean energy, so the Huang–Rhys factor is a lower bound. This isn't the light of a transition within Hf's own d or f shells, which wasn't calculated. This hybrid's light wasn't checked against measurement.", "The functionals r²SCAN, HSE06 and DD-RSH-CAM agree that this defect can turn positive (a donor level), and that it is stable at a charge of +2, +1 and 0. A level counts here however deep it is, and needn't dope the crystal. Of the levels that can be compared, (+1/0) differs most: r²SCAN, HSE06 and DD-RSH-CAM put it 98%, 98% and 91% of the way up their gaps, and differ by 7% of the gap. These results aren't independent: each hybrid starts from r²SCAN's structures and spins and tries no other charge, and r²SCAN takes HSE06's band edges.", "Across a series of dopants on Mg's site in this crystal, r²SCAN and HSE06 mostly agree on the trend of the levels that both give as values. Among 6 dopants, 26 pairs of those levels have the same charges and lie at least 5% of the gap apart in some functional, and both put 25 of these pairs in the same order. That leaves out any level that one of them doesn't settle, on which they may agree less. On whether a dopant can turn positive, negative, both or neither anywhere in the gap, they agree for 7 of the 9 whose stable charges both give. DD-RSH-CAM has too few of those levels to be compared.", "The remaining notes are on the crystal's structure and ground state.", "Learned potentials relaxed some other structures of this formula and put them higher, and DFT didn't calculate them, so one may still be lower."]}, "run_times": {"this_property": ["Our DFT code, r²SCAN DFPT permittivity and Born charges with their ground state (2 atoms, 8×8×8 k-mesh, further k-points of its own for the field's response): 7 s on 4 vCPUs (Intel Xeon).", "Our DFT code, RPA@r²SCAN dielectric matrix at one q-point with its ground state (2 atoms, 3×3×3 k-mesh, 167 empty bands, 150 eV screening cutoff): 1 s on 4 vCPUs (Intel Xeon).", "Our DFT code, DD-RSH-CAM single point (2 atoms, 7×7×7 k-mesh): 2 s on 16 vCPUs (Intel Xeon).", "Our DFT code, r²SCAN single point (2 atoms, 8×8×8 k-mesh): 4 s on 4 vCPUs (Intel Xeon).", "Our DFT code, HSE06 single point (2 atoms, 7×7×7 k-mesh): 2 s on 16 vCPUs (Intel Xeon).", "Our DFT code, r²SCAN single point with band energies (2 atoms, 10×10×10 k-mesh, bands at 4 k-points): 6 s on 4 vCPUs (Intel Xeon).", "Our DFT code, r²SCAN DFPT Γ-point phonons, permittivity and Born charges with their ground state (2 atoms, 8×8×8 k-mesh, further k-points of its own for the field's response): 7 s on 4 vCPUs (Intel Xeon).", "pydefect, finite-size charge corrections, 25 runs: 1 to 4 s each on 4 vCPUs (AMD EPYC), summing to 63 s.", "Its runs, timed or not, include those on the perfect crystal, and the semilocal search for the defect's structures."]}}